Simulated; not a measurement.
{"film": "hydrogenated amorphous silicon nitride (SiN:H) with 20% H", "gas": "HBr", "bond": "Si–N", "reaction": "Si–N + HBr → Si–Br + H–N", "method": "Plane-wave PAW DFT in VASP 6.6.1, at Γ, in fixed periodic cells with one molecule and no spin. The learned potential PET-MAD, with D3(BJ), proposed paths from each bond's roomiest sides, chose the bonds that DFT repeats, and chose the optimiser's steps. r²SCAN+rVV10 converged every minimum and saddle on its own forces at 400 eV, and relaxed down both sides of each saddle. Vibrations, and the energies that an outcome or a doubt quotes, are also at those settings. The other energies are single points at those structures, at 600 eV and with harder PAW datasets for most non-metals, in r²SCAN+rVV10, r²SCAN, rev-vdW-DF2 and PBE0-D3(BJ), of which the last three may prefer other structures. The top and the products were also tried as a triplet and with opposed spins, in r²SCAN+rVV10.", "cells": "The film is modelled by 5 periodic cells, with no surface, which were chosen from 12 for a low energy and a wide gap. Each was built from chosen groups, with no dangling bond, by Wooten, Winer and Weaire's bond switching on our own rough springs, at a chosen 2.5 g/cm³, so its chemistry is assumed, and a deposited film has more defects. The learned potential PET-MAD-S 1.6 then relaxed each, with or without a brief anneal, and kept whichever of 40 or more local disturbances lowered it, and r²SCAN+rVV10 relaxed it to zero stress. Relaxing them left one twofold N, in the fourth. This record uses 3 of them, with their atoms relaxed again in VASP.", "atoms_in_a_cell": {"Si": 44, "N": 62, "H": 26}, "check_against_measurements": "These reactions missed our check against the literature, which is thin, and covers only H₂O and H₂ at Si–O, Ge–O, Si–Si and Si–N. With zero-point energies, r²SCAN+rVV10's lowest energies of reaction were 0.5 to 1.6 eV under four measured enthalpies, in silica, a sodium silicate and amorphous silicon, with one sign right. That mean error of 1.1 eV, or 530% of their size, misses both our first mark of 35% and the looser 0.3 eV that replaced it. Looking afterwards, we found each measured value between our lowest and typical ones, so these quickly made cells' most strained bonds are probably weaker than those that such measurements see. Only two of three measured orders were right, as H₂ came out harder to free from silicon than from its nitride. Two barriers met their mark of 25% on average, which says little: H₂'s release from silicon was 36% too high, and SiO₂'s typical barrier for H₂O matched a value that a model only extrapolates from the growth of cracks.", "known_errors": "In 14 such reactions of small molecules, all four functionals put the top too low against CCSD(T), by 0.16 to 0.23 eV on average (12 to 18%). So their agreement doesn't bound the error, and a rate may be 10³ to 10⁴ times too high at 25 °C, though tunnelling would raise the true one. Their energies of reaction were 0.03 to 0.05 eV off (4 to 8%). At 26 bonds in films, none of them a sulphide or selenide, our second DFT code agreed in r²SCAN+rVV10 to about 0.01 eV (1 to 2%). So did a 2×2×2 mesh, but for In₂O₃ and silicon's Si–Si, where it was 0.05 to 0.08 eV higher (3 to 13%). The search can miss the molecule's lowest pose near a bond, which leaves a barrier too low. The rest is by the learned potential. In a cell twice as wide, tops moved by 0.05 eV on average (3%) and products by 0.08 eV (13%), mostly down. The choice of random bonds leaves a typical value unsure by about 0.2 eV (11% of a top, and 27% of an energy of reaction), and a lowest value depends on these cells' few most strained bonds. In eight cases of silicon's compounds with no metal, a search with twice the effort moved no lowest or median top or energy of reaction by over 0.07 eV (7% of their mean size).", "definitions": "The molecule H–Y splits across one of the film's bonds M–X, to give M–Y and X–H. Here M is Si, X is N, and Y is the molecule's Br. Energies over the free gas include the strain of making room in a cell of fixed volume, which a surface would spare, and which can outweigh the bonds' own energies in a dense film or for a large molecule. The molecule reacts alone, inside the film. A second molecule, a surface, a charge or a radical can lower the barrier greatly. Other reactions, as where H goes to an atom that isn't bonded to M, weren't searched, and may be easier or end lower. These products too may lie lower once they have moved further apart. The top is the path's highest saddle, and the barrier counts from the lowest minimum found before it, which is usually the intact molecule near the bond or bound to M. Its way through the film to that minimum isn't included, and may be the slower step. The potential also proposed other forms of the molecule and of the products near the path's two ends, and the ways between those and the path weren't followed. The energy of reaction is that of the products' lowest form found. Where the film relaxed lower once the gas was taken away, energies count from that. Rates are for one bond, by harmonic transition-state theory, with no tunnelling or back reaction. Only the molecule, M, X and X's own H vibrate, none more softly than 60 cm⁻¹. A prefactor goes with the barrier as given, and so holds the zero-point term. The rate at 1 bar is the rate once there times the chance that a molecule is there, in equilibrium with an ideal gas, and free energies have each gas at 1 bar. The film needn't last at these temperatures.", "search": "The cells have 504 such bonds. The potential searched 24 at random, and 24 more whose tops or products were their cell's lowest in a quicker look at the rest. At the random ones it found products that didn't last at 10, no path at 9, other bonds reacting too or instead at 3, a saddle at 1 and the molecule falling apart once it was put there at 1. Those counts aren't DFT's.", "summary_eV": {"the lowest top over the free gas": {"note": "Of the 4 bonds studied, the molecule splits at another bond first at 1 and falls apart with no barrier once it's put there at 3. The lowest start with no barrier lies about 0.0 eV over the free gas, in r²SCAN+rVV10."}, "the barrier at the bond with the lowest top": {"note": "Of the 4 bonds studied, the molecule splits at another bond first at 1 and falls apart with no barrier once it's put there at 3."}, "the lowest energy of reaction": {"r²SCAN+rVV10": -1.27, "r²SCAN": -0.9, "rev-vdW-DF2": -1.03, "PBE0-D3(BJ)": -1.52, "note": "With the gas taken from the path's start, the film relaxes to a form 0.13 eV over its first, so energies over the bare film may be too high by as much."}, "a typical top over the free gas": {"note": "Of the 2 typical bonds studied, the molecule splits at another bond first at 1 and falls apart with no barrier once it's put there at 1."}, "a typical barrier": {"note": "Of the 2 typical bonds studied, the molecule splits at another bond first at 1 and falls apart with no barrier once it's put there at 1."}, "a typical energy of reaction": {"r²SCAN+rVV10": -0.05, "r²SCAN": 0.32, "rev-vdW-DF2": 0.13, "PBE0-D3(BJ)": -0.32, "note": "It's over 2 bonds. The potential found a path of this reaction's own at only 2 of 24 random bonds. A doubt at one of them: With the gas taken from the path's start, the film relaxes to a form 0.13 eV over its first, so energies over the bare film may be too high by as much."}}, "methods_agree_on": {"the sign of the lowest energy of reaction": true, "the sign of a typical energy of reaction": false, "the order of their energies of reaction": true}, "bonds": [{"cell": 1, "atoms_M_and_X": [12, 57], "chosen_for": "being typical", "outcome": "By DFT, the molecule splits at another bond first, so only these products are given, as DFT relaxed them from the potential's.", "over_the_free_gas_and_the_bare_film_eV": {"products": {"r²SCAN+rVV10": 1.17, "r²SCAN": 1.53, "rev-vdW-DF2": 1.29, "PBE0-D3(BJ)": 0.88}}, "r²SCAN+rVV10": {"zero-point_energies_to_add_eV": {"products": 0.16}, "bare_film": {"M's_neighbours_Å": "N 1.70, N 1.72, N 1.73, N 1.74", "X's_neighbours_Å": "Si 1.70, Si 1.71, Si 1.74", "angles_at_X_from_M_degrees": [116, 126], "distances_Å": {"M–X": 1.74}, "Bader_charges": {"M": 3.12, "X": -2.33}, "gap_at_Γ_eV": {"r²SCAN+rVV10": 4.2, "PBE0-D3(BJ)": 6.01}}, "products": {"distances_Å": {"M–X": 2.9, "M–Y": 2.29, "Y–H": 4.76, "X–H": 1.02}, "Bader_charges": {"M": 3.03, "X": -2.0, "Y": -0.69, "H": 0.44}, "Y's_neighbours_Å": "Si 2.29", "gap_at_Γ_eV": {"r²SCAN+rVV10": 4.24, "PBE0-D3(BJ)": 6.03}}, "atoms_about_M_in_the_products_Å": "Si(M) 0.00 0.00 0.00; N -1.32 0.85 0.59; N -0.26 -1.58 -0.54; N 1.36 0.28 1.03; H -0.99 1.82 0.53; H 0.35 -1.75 -1.35; Br(Y) 0.20 1.43 -1.78; H 2.17 0.19 -1.17; H(H) -0.57 -0.65 2.43; Si 2.79 -0.01 0.12; N(X) -0.02 -1.51 2.47; H -1.94 1.59 -1.58; Si 1.39 1.22 2.52; N -2.07 -2.65 1.50; N -0.08 1.54 3.45; Si 1.52 -1.59 3.15; H 1.31 0.45 -3.65; H 0.87 3.83 -0.42; N -3.14 -0.15 2.45; Si -1.07 -2.78 2.90; N 2.23 0.03 3.53; H -0.04 0.86 4.22; N 2.47 -2.74 2.31; N 1.20 -2.37 4.65; N -1.68 -2.50 4.52", "rates": {"25 °C": {"free_energy_of_reaction_eV": 1.78}, "400 °C": {"free_energy_of_reaction_eV": 2.38}, "900 °C": {"free_energy_of_reaction_eV": 3.15}}}}, {"cell": 2, "atoms_M_and_X": [25, 96], "chosen_for": "low products and being typical", "outcome": "Once put beside the bond, the molecule falls apart with no barrier. It was let go from a structure that the potential had relaxed with the molecule held together, which is no minimum, and which r²SCAN+rVV10 at 400 eV puts about 0.2 eV over the free gas.", "over_the_free_gas_and_the_bare_film_eV": {"products": {"r²SCAN+rVV10": -1.27, "r²SCAN": -0.9, "rev-vdW-DF2": -1.03, "PBE0-D3(BJ)": -1.52}}, "r²SCAN+rVV10": {"zero-point_energies_to_add_eV": {"products": 0.19}, "bare_film": {"M's_neighbours_Å": "H 1.49, N 1.69, N 1.79, N 1.79", "X's_neighbours_Å": "H 1.03, Si 1.79, Si 1.79", "angles_at_X_from_M_degrees": [109, 136], "distances_Å": {"M–X": 1.79}, "Bader_charges": {"M": 3.0, "X": -1.95}, "gap_at_Γ_eV": {"r²SCAN+rVV10": 4.42, "PBE0-D3(BJ)": 6.19}}, "products": {"distances_Å": {"M–X": 2.38, "M–Y": 2.33, "Y–H": 2.76, "X–H": 1.02}, "Bader_charges": {"M": 2.88, "X": -1.58, "Y": -0.7, "H": 0.44}, "Y's_neighbours_Å": "Si 2.33", "gap_at_Γ_eV": {"r²SCAN+rVV10": 4.31, "PBE0-D3(BJ)": 6.0}}, "atoms_about_M_in_the_products_Å": "Si(M) 0.00 0.00 0.00; H 1.06 0.07 1.04; N 0.34 -0.71 -1.52; N -0.10 1.73 -0.13; H -0.47 -1.19 -1.94; Br(Y) -2.29 -0.44 0.06; H 0.37 2.22 0.63; N(X) 0.00 -1.99 1.31; H 0.82 -1.73 1.87; H(H) -0.82 -1.86 1.91; H -3.12 1.72 0.58; Si 0.17 -3.70 0.96; H -1.19 -0.22 4.00; N 1.78 -3.81 0.24; N -0.97 -4.33 -0.16; H -4.26 -1.37 1.34; N -2.46 -3.63 1.75; H -4.72 0.08 -1.00; N -0.08 -4.54 2.49", "rates": {"25 °C": {"free_energy_of_reaction_eV": -0.63}, "400 °C": {"free_energy_of_reaction_eV": -0.05}, "900 °C": {"free_energy_of_reaction_eV": 0.7}}}, "doubts": ["Some of these results are doubtful; see the notes after them."], "notes_on_the_results": {"doubts": ["With the gas taken from the path's start, the film relaxes to a form 0.13 eV over its first, so energies over the bare film may be too high by as much."]}}, {"cell": 2, "atoms_M_and_X": [25, 104], "chosen_for": "a low top", "outcome": "Once put beside the bond, the molecule falls apart with no barrier. It was let go from a structure that the potential had relaxed with the molecule held together, which is no minimum, and which r²SCAN+rVV10 at 400 eV puts about 0.2 eV over the free gas. M and X stay bonded in the products.", "over_the_free_gas_and_the_bare_film_eV": {"products": {"r²SCAN+rVV10": -0.74, "r²SCAN": -0.37, "rev-vdW-DF2": -0.59, "PBE0-D3(BJ)": -0.95}}, "r²SCAN+rVV10": {"zero-point_energies_to_add_eV": {"products": 0.19}, "bare_film": {"M's_neighbours_Å": "H 1.49, N 1.69, N 1.79, N 1.79", "X's_neighbours_Å": "H 1.02, Si 1.76, Si 1.79", "angles_at_X_from_M_degrees": [119, 126], "distances_Å": {"M–X": 1.79}, "Bader_charges": {"M": 3.0, "X": -1.95}, "gap_at_Γ_eV": {"r²SCAN+rVV10": 4.42, "PBE0-D3(BJ)": 6.19}}, "products": {"distances_Å": {"M–X": 2.14, "M–Y": 2.51, "Y–H": 2.6, "X–H": 1.03}, "Bader_charges": {"M": 2.89, "X": -1.65, "Y": -0.68, "H": 0.46}, "Y's_neighbours_Å": "Si 2.51", "gap_at_Γ_eV": {"r²SCAN+rVV10": 4.11, "PBE0-D3(BJ)": 5.81}}, "atoms_about_M_in_the_products_Å": "Si(M) 0.00 0.00 0.00; H 1.26 0.48 0.61; N 0.27 -0.26 -1.67; N -0.22 -1.43 1.00; N(X) -0.44 2.09 0.04; H -0.54 -0.65 -2.15; H -1.09 -1.38 1.54; Br(Y) -2.49 0.02 -0.28; H(H) -1.31 2.17 0.59; H 0.28 2.55 0.61; Si -0.73 3.18 -1.39; H -3.79 2.33 0.02; H -4.28 -0.97 1.15; N 0.50 4.42 -1.50; N -3.54 3.02 0.73; H -4.62 -0.02 -1.25; N -1.92 4.35 -1.11; H -2.04 4.14 2.37; Si -2.88 4.50 0.26; N -1.98 4.87 1.67", "rates": {"25 °C": {"free_energy_of_reaction_eV": -0.1}, "400 °C": {"free_energy_of_reaction_eV": 0.49}, "900 °C": {"free_energy_of_reaction_eV": 1.26}}}, "doubts": ["Some of these results are doubtful; see the notes after them."], "notes_on_the_results": {"doubts": ["With the gas taken from the path's start, the film relaxes to a form 0.13 eV over its first, so energies over the bare film may be too high by as much."]}}, {"cell": 2, "atoms_M_and_X": [36, 95], "chosen_for": "a low top", "outcome": "Once put beside the bond, the molecule falls apart with no barrier. It was let go from a structure that the potential had relaxed with the molecule held together, which is no minimum, and which r²SCAN+rVV10 at 400 eV puts about 0.0 eV over the free gas. It then stops short of the products, which lie past a saddle lower than that start. M and X stay bonded in the products.", "over_the_free_gas_and_the_bare_film_eV": {"products": {"r²SCAN+rVV10": -0.52, "r²SCAN": -0.14, "rev-vdW-DF2": -0.42, "PBE0-D3(BJ)": -0.76}}, "r²SCAN+rVV10": {"zero-point_energies_to_add_eV": {"products": 0.19}, "each_step's_start,_saddle_and_end_over_the_path's_start,_at_the_search's_settings,_eV": [[-0.74, -0.51, -0.53]], "bare_film": {"M's_neighbours_Å": "N 1.74, N 1.75, N 1.76, N 1.78", "X's_neighbours_Å": "H 1.02, Si 1.74, Si 1.76", "angles_at_X_from_M_degrees": [115, 124], "distances_Å": {"M–X": 1.74}, "Bader_charges": {"M": 3.06, "X": -1.96}, "gap_at_Γ_eV": {"r²SCAN+rVV10": 4.42, "PBE0-D3(BJ)": 6.19}}, "products": {"distances_Å": {"M–X": 1.96, "M–Y": 2.53, "Y–H": 2.52, "X–H": 1.03}, "Bader_charges": {"M": 2.96, "X": -1.71, "Y": -0.66, "H": 0.47}, "Y's_neighbours_Å": "Si 2.53", "gap_at_Γ_eV": {"r²SCAN+rVV10": 3.91, "PBE0-D3(BJ)": 5.61}}, "atoms_about_M_in_the_products_Å": "Si(M) 0.00 0.00 0.00; N 0.20 0.33 1.71; N 1.69 -0.39 -0.30; N -1.16 -1.42 0.23; N(X) -0.61 0.02 -1.87; H -1.22 -0.81 -1.91; H(H) -1.22 0.83 -2.02; Br(Y) -0.08 2.48 -0.49; Si -0.17 -2.85 0.54; Si 0.96 -0.96 2.59; Si 1.93 -1.83 -1.24; Si 2.82 0.44 0.81; H -1.58 2.44 1.23; Si 0.57 -0.06 -3.23; H 1.80 2.30 1.64; N 1.65 -1.35 -2.86; H 2.22 2.72 -1.97; N 1.30 1.45 -3.61; H -1.94 3.54 -1.21; H -2.47 -1.72 -3.30; N -0.39 -0.55 -4.56", "rates": {"25 °C": {"free_energy_of_reaction_eV": 0.12}, "400 °C": {"free_energy_of_reaction_eV": 0.73}, "900 °C": {"free_energy_of_reaction_eV": 1.51}}}, "doubts": ["Some of these results are doubtful; see the notes after them."], "notes_on_the_results": {"doubts": ["With the gas taken from the path's start, the film relaxes to a form 0.13 eV over its first, so energies over the bare film may be too high by as much."]}}], "run_times": ["r²SCAN+rVV10 relaxation of the film alone, in VASP, 3 runs (132 atoms): 137 to 197 s each on 16 vCPUs (AMD EPYC, Intel Xeon).", "a search for the reaction's paths with the learned potential PET-MAD and D3(BJ), 3 runs (134 atoms): 12,447 to 15,171 s each on 8 vCPUs (AMD EPYC).", "r²SCAN+rVV10 search for the saddle and its two sides, in VASP, with the learned potential PET-MAD choosing the steps, 4 runs (134 atoms): 611 to 9,265 s each on 16 vCPUs (AMD EPYC, Intel Xeon).", "r²SCAN+rVV10 relaxation of the products, in VASP, with the learned potential PET-MAD choosing the steps, 4 runs (134 atoms): 182 to 271 s each on 16 vCPUs (AMD EPYC).", "single points in r²SCAN+rVV10, then rev-vdW-DF2, then r²SCAN, then PBE0-D3(BJ), in VASP, 7 runs (2 to 134 atoms): 338 to 1,320 s each on 16 vCPUs (AMD EPYC, Intel Xeon).", "r²SCAN+rVV10 vibrations of the reacting atoms, by finite differences, in VASP, 8 runs (132 to 134 atoms): 754 to 1,700 s each on 16 vCPUs (AMD EPYC, Intel Xeon).", "r²SCAN+rVV10 single points with no spin, opposed spins and as a triplet, in VASP, 4 runs (134 atoms): 430 to 838 s each on 16 vCPUs (AMD EPYC).", "r²SCAN+rVV10 relaxation of the film once the gas is taken out, in VASP, with the learned potential PET-MAD choosing the steps, 4 runs (132 atoms): 268 to 584 s each on 16 vCPUs (AMD EPYC).", "r²SCAN+rVV10 relaxation and vibrations of the free gas, in VASP (2 atoms): 370 s on 16 vCPUs (AMD EPYC)."]}